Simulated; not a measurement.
{"formula": "Bi", "space_group": "R-3m", "property": "barrier to an atom's migration", "of": {"atom": "Bi", "mechanism": "vacancy", "path": "the easiest that leads in all three directions"}, "method": {"name": "r²SCAN+rVV10 in a supercell, on paths from nudged elastic bands in the learned potential PET-MAD", "program": "The DFT code, with UPET 0.3.1 and ASE 3.30 for the paths", "known_error": "For vacancies in eight pure metals in our tests, plain r²SCAN missed measured barriers by 0.12 eV on average."}, "notes": ["The barrier is the least energy, above the lowest form of one isolated vacancy, at which the hops that were found join into one network in three directions. The energy to make the vacancy, its binding to other defects, and zero-point motion are left out.", "The supercell has 50 atoms and repeats every 12.0 Å, with the crystal's lattice held. The vacancy is neutral, since the crystal is a metal.", "The potential's own values and the size corrections come from structures that the learned potential PET-MAD relaxed and DFT didn't. The potential was trained on r²SCAN.", "Each energy has its own size correction, for the strain between the defect and its periodic copies, which the potential finds in a cell of 250 atoms.", "Fixed settings of the search for hops, unless a run says otherwise: BFGS relaxes the defect's forms to 0.015 eV/Å or for 150 steps, whichever comes first. A band starts with 5 to 9 images between its ends, and has springs of 1 eV/Å² and the improved tangent. FIRE moves it to 0.3 eV/Å or for 25 steps, and then, with its top image climbing and looser limits for the others, to 0.04 eV/Å or for 80 steps. A band that passes a resting place is split there. A top image that hasn't settled is then moved on its own, by BFGS. A hop is given up if its ends relax to other places, if over 0.12 eV/Å is left on its top image, or if an atom jumps over 2.2 Å between images. In a larger cell BFGS relaxes each form and saddle to 0.01 eV/Å or for 110 steps, with a saddle kept from moving along its band. Any band still running 120 minutes into the search is stopped, and so is any relaxation at 180 minutes.", "Fixed settings of DFT's correction of a hop: it takes up to 10 quasi-Newton steps, which start from the potential's force constants and move no atom over 0.2 Å. They end once the next is predicted to change the energy by under 0.02 eV, or 0.06 after the last that is allowed, and that change is added. A saddle whose first forces reach 0.15 eV/Å (rms) is also tested by a step off it, if any step is left.", "The values leave out spin–orbit coupling."], "caution": "Some of these results are doubtful; see the notes after them.", "structure": {"cell": {"a": 4.52, "c": 12.042}, "sites": [["Bi", "6c", 0, 0, 0.2336]], "relaxed_in": "r²SCAN+rVV10", "starting_structure": "a measured one from the Crystallography Open Database"}, "values": {"barrier_in_all_three_directions_eV": 0.77, "hops_calculated_in_DFT": [{"between": "two Bi sites", "length_Å": 3.55, "saddle_above_the_lowest_form_eV": 0.77}], "neighbours_of_the_moving_atom": {"at_the_limiting_saddle": "8 Bi at 3.27 to 3.60 Å", "nearest_other_atom_there": "Bi at 4.80 Å", "nearest_Bi_there_had_they_not_moved": "3.59 to 3.66 Å", "nearest_Bi_when_it_is_on_its_lattice_site": "6 at 3.07 to 3.55 Å"}, "size_correction_in_the_barrier_eV": 0.0, "by_the_learned_potential_alone": {"barrier_in_all_three_directions_eV": 0.61, "energies_along_the_limiting_hop_without_size_correction_eV": [0.0, 0.14, 0.49, 0.61, 0.61, 0.61, 0.38, 0.09, 0.02], "limiting_hop_bows_by_Å": 0.1}}, "ground_state": {"method": "r²SCAN+rVV10", "program": "dft", "energy_above_hull_meV_per_atom": 0, "magnetic_order": "none"}, "notes_on_the_results": {"notes": ["The path also needs 1 other kind of hop, with a lower saddle, which this calculation left to the potential.", "On the potential's vacancy and saddle, r²SCAN+rVV10 found forces of 0.07 eV/Å (rms). Relaxing them in r²SCAN+rVV10 moved atoms by up to 0.15 Å. That took 1 step for the vacancy and 1 step for the saddle.", "The easiest path, which crosses the crystal in the ab plane, takes 0.10 eV, by a calculation that rests partly on structures which only the potential relaxed.", "To the potential this lattice is squeezed, with a mean pressure of 0.9 GPa, which can shift its own values.", "In the supercell the potential has 0.17 eV for the saddle that limits its own easiest path, and on the same structures, with no atom moved, a second potential, PET-OMat, has 0.01 eV.", "The search follows a limited number of forms and hops, and can miss a lower path. Of 4 candidate hops, 3 were followed to a saddle."]}, "run_times": {"this_property": ["The learned potential PET-MAD, relaxations and nudged elastic bands for a vacancy's hops (49 atoms, at least 3 paths, minima and saddles relaxed again with 249 atoms): 1.7 min on 16 vCPUs (Intel Xeon).", "The learned potential PET-MAD, finite-difference Hessian to precondition DFT's steps, 2 runs (49 atoms): 29 to 32 s each on 4 vCPUs (AMD EPYC).", "r²SCAN+rVV10 single point, 4 runs (49 atoms, 32 k-points): 73 to 92 s each on 16 vCPUs (AMD EPYC), summing to 5.6 min.", "Together these used 2.0 vCPU-hours."]}}